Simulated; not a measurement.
{"material": "amorphous C₃₈Si₃₂H₃₀ at 2.002 g/cm³", "nominal_atomic_percent": {"C": 38.0, "H": 30.0, "Si": 32.0}, "how_its_cells_were_made": "Learned potentials (NEPs) cooled 6 melts of about 127 atoms (starting temperature 3400 to 3900 K) at 7.3 to 140 K/ps, at the stated density. Of several coolings of each, the amorphous one of lowest energy was annealed by the learned potential PET-MAD. The amorphous ones were 6 from the NEP fitted to PBEsol. VASP, in r²SCAN+rVV10 without spin, then relaxed each glass's atoms at 0 K. Springs hindered gas molecules from forming while it was hot. The density is an input. So fast a quench leaves far more dangling bonds than a real film has, and the composition may really crystallise or unmix.", "cell": "Number 4 of 6. One cell's values scatter about the glass's.", "atoms_in_the_cell": {"C": 48, "H": 38, "Si": 41}, "structure": {"method": "A learned potential's quench, last relaxed in r²SCAN+rVV10 by our DFT code.", "cubic_cell_side_angstrom": 11.358, "positions_angstrom": {"C": [[6.37, 10.42, 6.96], [8.67, 3.39, 7.77], [2.7, 3.85, 6.85], [5.37, 0.2, 7.34], [4.8, 1.62, 4.41], [4.79, 6.12, 6.44], [9.45, 0.3, 7.51], [3.51, 1.68, 8.9], [8.18, 1.38, 0.96], [4.25, 9.21, 1.4], [10.68, 1.36, 4.71], [0.89, 10.83, 2.84], [6.54, 10.59, 3.64], [10.46, 6.19, 8.06], [2.38, 2.34, 2.86], [7.15, 4.78, 5.14], [11.18, 1.91, 1.25], [8.36, 5.95, 1.37], [7.26, 4.78, 10.45], [2.45, 0.6, 0.32], [4.65, 4.9, 9.23], [5.68, 3.05, 7.04], [5.53, 0.25, 0.81], [4.46, 3.04, 0.31], [3.33, 5.99, 0.41], [6.12, 7.55, 10.94], [2.31, 2.81, 5.82], [5.63, 2.27, 3.35], [7.32, 6.38, 7.95], [4.08, 10.08, 9.85], [0.27, 9.91, 9.04], [8.93, 7.67, 10.2], [8.53, 0.8, 2.41], [1.81, 3.48, 10.2], [5.56, 6.62, 2.27], [7.52, 1.58, 5.45], [7.24, 10.31, 9.82], [0.09, 2.87, 7.52], [9.34, 10.25, 4.54], [9.89, 2.48, 10.08], [7.59, 9.16, 1.48], [0.46, 10.11, 6.02], [5.65, 5.06, 2.12], [2.46, 3.8, 2.47], [7.16, 8.01, 5.22], [9.1, 8.97, 7.4], [6.61, 2.09, 9.8], [7.36, 2.68, 1.3]], "H": [[0.72, 9.06, 5.83], [9.96, 7.95, 10.45], [5.23, 6.97, 3.25], [0.97, 10.75, 9.14], [7.15, 7.7, 4.17], [4.42, 6.9, 7.12], [9.55, 3.3, 3.12], [3.58, 9.17, 2.27], [9.95, 11.17, 11.1], [11.08, 6.65, 7.28], [3.24, 9.37, 9.75], [0.15, 3.9, 4.89], [10.02, 4.74, 5.95], [2.4, 4.45, 3.35], [11.02, 9.87, 9.95], [11.14, 4.58, 0.41], [5.98, 9.48, 7.44], [1.81, 10.3, 3.11], [1.71, 0.13, 11.0], [7.61, 2.86, 2.35], [4.65, 9.31, 5.2], [0.39, 10.2, 2.09], [9.89, 7.6, 5.16], [2.38, 6.31, 0.87], [2.13, 6.11, 9.23], [2.7, 10.63, 7.58], [1.38, 10.59, 6.36], [2.42, 0.48, 4.8], [4.51, 4.4, 4.45], [4.19, 6.18, 5.53], [2.07, 4.76, 6.76], [9.9, 5.2, 10.45], [9.13, 5.93, 2.14], [11.05, 6.21, 8.97], [7.73, 5.36, 7.99], [0.87, 9.0, 8.97], [1.6, 4.11, 1.85], [8.1, 4.97, 4.61]], "Si": [[6.62, 6.4, 6.16], [0.45, 2.64, 5.64], [2.93, 5.18, 10.09], [10.06, 1.91, 2.93], [7.18, 4.51, 1.05], [8.93, 7.35, 8.32], [3.94, 10.75, 0.24], [9.11, 0.63, 5.63], [5.43, 1.81, 8.39], [11.17, 10.9, 4.44], [10.6, 10.14, 7.5], [5.6, 3.64, 10.32], [5.65, 1.46, 5.98], [6.17, 6.19, 9.49], [3.04, 1.81, 4.48], [0.08, 3.26, 11.15], [1.92, 2.89, 8.33], [4.47, 4.44, 7.3], [8.3, 10.36, 2.95], [10.21, 4.42, 7.39], [5.61, 9.02, 9.47], [8.15, 3.22, 9.56], [9.83, 1.26, 0.13], [7.02, 1.07, 3.71], [7.7, 8.89, 10.93], [4.6, 7.42, 0.8], [3.07, 2.13, 10.7], [7.41, 3.3, 6.34], [7.99, 10.43, 8.0], [3.8, 11.25, 8.34], [6.92, 0.55, 10.93], [9.96, 2.0, 8.21], [6.12, 9.63, 5.21], [1.41, 1.09, 1.87], [7.11, 7.35, 1.53], [5.53, 2.01, 1.49], [3.94, 4.46, 1.41], [5.9, 10.12, 1.93], [5.83, 4.15, 3.82], [8.74, 5.96, 10.93], [8.91, 8.67, 5.54]]}}, "density": {"method": "It's an input.", "g_per_cm3": 2.0}, "pressure": {"method": "The static pressure at that density, in r²SCAN+rVV10 by our DFT code.", "known_error": "It was within 1.5 GPa of VASP's in 19 films. It depends on the quench, and isn't a prediction of a deposited film's stress.", "gpa": -5.5}, "thermal_conductivity": {"method": "Calculated by the harmonic theory of Allen and Feldman, in r²SCAN+rVV10 without spin, by our plane-wave PAW DFT code. That relaxed the cell's atoms again at its volume, to 0.003 eV/Å, and found its force constants by perturbation theory, at 500 eV and the k-point (¼, ¼, ¼). They were interpolated to 4×4×4 wavevectors. The long-ranged forces of the Born charges are left out in this cell, where the filled and empty levels at that k-point, which may be a defect's, lie within 0.5 eV, and the levels there are smeared by 0.05 eV. A mode's diffusivity sums its couplings to the others by the heat flux, and we gave that sum's delta function a Gaussian's standard deviation of 1.7 meV, which is four spacings of the lower half of the modes. The modes have Bose–Einstein statistics, and the structure is frozen at every temperature. Anharmonicity, the long free paths of sound waves, any electrons' heat and a film's interfaces are left out.", "known_error": "It failed its check, and can read far too low. For 17 films of silicon nitride, silicon and carbon at room temperature, it gave a median 0.7 of the measured value, and 0.4 to 1.0 for eight in ten. It told them apart no better than one constant does. Hydrogenated silicon came out at a third of the measured value, and a bulk diamond-like carbon at under a tenth. Three carbon films read 0.8 to 1.5 at room temperature, and 0.4 to 0.9 at 100 K.", "cautions": ["Some of these results are doubtful; see the notes after them."], "at_300_k_w_per_m_k": 0.759, "along_x_y_and_z_at_300_k_w_per_m_k": [0.629, 0.764, 0.883], "by_temperature_w_per_m_k": {"100 K": 0.326, "150 K": 0.492, "200 K": 0.612, "250 K": 0.697, "300 K": 0.759, "400 K": 0.837, "500 K": 0.882, "600 K": 0.909}, "notes_on_the_results": {"cautions": ["In this cell, halving or doubling the Gaussian changes the value at 100 K by 17%."]}}, "run_times": ["r²SCAN+rVV10 relaxation, perturbation theory and Allen–Feldman sums in our DFT code (127 atoms): 764 s on 16 vCPUs (AMD EPYC)."]}